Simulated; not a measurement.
{"formula": "Mg3Ga4Al7", "space_group": "C2/m", "property": "orbital make-up of the electronic states", "method": {"name": "r²SCAN, with Löwdin's projections of the states", "program": "our DFT code", "known_error": "In our tests on 61 crystals, our DFT code and VASP agreed within 0.05 eV on a centre and 1 point on a share nine times in ten, but another choice of orbitals often changes a share by 10 to 60% of itself, and typically moves a centre by 0.1 eV, or by 0.3 for an early metal's d and 0.7 for a metal's p."}, "notes": ["Our DFT code projects the states on free atoms' orbitals, made orthogonal by Löwdin's method, and our own script averages over energy, so counts and shares are approximate.", "A shell's centre is the mean energy of the middle 80% of its filled states, over all its element's atoms, and its marks are the means around their 10% and 90% points. Its count includes its share of the bonds, so a formally empty shell has one too.", "Energies are from the Fermi level, and states are counted down to −17 eV. A shell may have gaps between its marks, so its centre is a mean and needn't be a level. Weight in a distant band can pull a mark far out, and the centre too.", "Densities of states are of both spins, and are converged to about 5%, except beside narrow peaks and in dips. Those at the Fermi level are averaged over about 0.1 eV, so beside a steep edge they take in its tail.", "The rest of the states lies in shells that aren't named, such as most elements' outer s, or in no orbital, as between the atoms. Most metals' empty p shells aren't projected on, so their neighbours' counts and shares take in part of that weight."], "values": {"filled_shells": {"Ga 4s": {"electrons_per_atom": 1.2, "centre_eV": -6.76, "lower_mark_eV": -10.1, "upper_mark_eV": -1.8}, "Ga 4p": {"electrons_per_atom": 2.7, "centre_eV": -3.54, "lower_mark_eV": -7.6, "upper_mark_eV": -0.8}, "Al 3p": {"electrons_per_atom": 2.2, "centre_eV": -4.29, "lower_mark_eV": -8.9, "upper_mark_eV": -1.0}}, "states_at_the_fermi_level_per_eV_per_atom": 0.3, "mean_states_per_eV_per_atom_in_ranges_from_the_fermi_level": {"−1.5 to 0 eV": 0.31, "−0.3 to 0 eV": 0.28, "0 to 0.3 eV": 0.31, "0 to 1.5 eV": 0.38}, "shares_at_the_fermi_level_percent": {"Al 3p": 36, "Ga 4p": 26, "Ga 4s": 6, "the rest": 32}, "states_at_the_fermi_level_per_eV_per_atom_of_its_element": {"Ga 4s": 0.068, "Ga 4p": 0.27, "Al 3p": 0.21}}, "structure": {"cell": {"a": 15.709, "b": 4.016, "c": 9.47, "beta": 121.56}, "sites": [["Mg", "2a", 0, 0, 0], ["Mg", "4i", 0.3244, 0, 0.3177], ["Ga", "4i", 0.1037, 0, 0.8254], ["Ga", "4i", 0.3335, 0, 0.7445], ["Al", "2c", 0, 0, 0.5], ["Al", "4i", 0.1703, 0, 0.4403], ["Al", "4i", 0.3031, 0, 0.9783], ["Al", "4i", 0.4761, 0, 0.6863]], "relaxed_in": "r²SCAN", "starting_structure": "a calculated one from the Alexandria database"}, "ground_state": {"method": "r²SCAN", "program": "our DFT code", "energy_above_hull_meV_per_atom": 68, "magnetic_order": "none"}, "notes_on_the_results": {"notes": ["Within 1.5 eV of the Fermi level the density of states, per eV and atom and averaged over about 0.1 eV, is highest (0.45) at +1.35 eV. Within 1.5 eV of the Fermi level it is lowest (0.27) at −0.30 eV."]}, "run_times": {"this_property": ["Our DFT code, r²SCAN single point with density of states (14 atoms, 10×10×10 k-mesh, 18×18×18 k-mesh for the density of states): 2.3 min on 16 vCPUs (AMD EPYC)."]}}